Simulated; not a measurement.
{"formula": "TiAl3", "space_group": "I4/mmm", "property": "plasma frequency and Fermi velocity", "method": {"name": "r²SCAN", "program": "The DFT code and BoltzTraP2 26.3.1", "known_error": "In our tests on 28 metals, its plasma frequencies missed the measured ones by 13% in the median and were mostly too high, most of all in the magnets Fe and FeSn, at 1.7 and 2.6 times the measured."}, "notes": ["BoltzTraP2 interpolated the bands from 278 irreducible k-points. The sums over the Fermi surface are at 300 K, without spin–orbit coupling. The plasma frequency is Drude's, unscreened. All electrons are taken to have one mean free path λ, which isn't calculated. Correlations that make electrons heavier are left out."], "caution": "The crystal's structure or ground state is in some doubt; see the notes after the results.", "structure": {"cell": {"a": 3.824, "c": 8.561}, "sites": [["Ti", "2a", 0, 0, 0], ["Al", "2b", 0, 0, 0.5], ["Al", "4d", 0, 0.5, 0.25]], "relaxed_in": "r²SCAN", "starting_structure": "a calculated one from the Materials Project"}, "values": {"plasma_frequency_eV": 4.41, "rms_fermi_velocity_1e5_m_per_s": 5.45, "resistivity_times_mean_free_path_1e-16_ohm_m2": 14.4, "lowest_plasma_frequency_eV": 4.14, "highest_plasma_frequency_eV": 4.54, "resistivity_times_mean_free_path_along_best_axis_1e-16_ohm_m2": 14.1, "resistivity_times_mean_free_path_along_worst_axis_1e-16_ohm_m2": 14.9}, "ground_state": {"method": "r²SCAN", "program": "dft", "energy_above_hull_meV_per_atom": 10, "magnetic_order": "none"}, "notes_on_the_results": {"notes": ["The plasma frequency is 4.54 eV in the ab plane and 4.14 along c, with a root mean square of 4.41.", "The resistivity times λ is 14.1 × 10⁻¹⁶ Ω m² in the ab plane and 14.9 along c, with a harmonic mean of 14.4.", "The remaining notes are on the crystal's structure and ground state.", "The crystal lies 10 meV per atom above another structure of this formula, in space group I4/mmm too but with its atoms arranged differently."]}, "run_times": {"this_property": ["r²SCAN single point with band energies, 3 runs (4 atoms, 800 k-points): from 2 s (bands at 114 k-points) to 3 s (bands at 320 k-points) on 4 vCPUs (AMD EPYC), summing to 8 s.", "BoltzTraP2, band interpolation and Boltzmann transport, 2 runs (4 atoms, 3 bands): 5 s (114 irreducible k-points) and 6 s (278 irreducible k-points) on 4 vCPUs (AMD EPYC).", "Together these used 76 vCPU-seconds."]}}